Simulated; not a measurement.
{"formula": "LaY2S3", "space_group": "P-3m1", "property": "orbital make-up of the electronic states", "method": {"name": "r²SCAN, with Löwdin's projections of the states", "program": "our DFT code", "known_error": "In our tests on 61 crystals, our DFT code and VASP agreed within 0.05 eV on a centre and 1 point on a share nine times in ten, but another choice of orbitals often changes a share by 10 to 60% of itself, and typically moves a centre by 0.1 eV, or by 0.3 for an early metal's d and 0.7 for a metal's p."}, "notes": ["Our DFT code projects the states on free atoms' orbitals, made orthogonal by Löwdin's method, and our own script averages over energy, so counts and shares are approximate.", "A shell's centre is the mean energy of the middle 80% of its filled states, over all its element's atoms, and its marks are the means around their 10% and 90% points. Its count includes its share of the bonds, so a formally empty shell has one too.", "Energies are from the Fermi level, and states are counted down to −12 eV, or −17 for La 5d, Y 4d and S 3p. A shell may have gaps between its marks, so its centre is a mean and needn't be a level. Weight in a distant band can pull a mark far out, and the centre too.", "Densities of states are of both spins, and are converged to about 5%, except beside narrow peaks and in dips. Those at the Fermi level are averaged over about 0.1 eV, so beside a steep edge they take in its tail.", "The rest of the states lies in shells that aren't named, such as most elements' outer s, or in no orbital, as between the atoms. Most metals' empty p shells aren't projected on, so their neighbours' counts and shares take in part of that weight.", "The d shells of La and Y are wide enough to take in part of the neighbours' states, so their weight in the filled states and at the Fermi level can be too high.", "The f shell of La is empty in the free atom, so its count is mixed in from other states, and its weight in the filled states and at the Fermi level depends much on the projection."], "values": {"filled_shells": {"La 5d": {"electrons_per_atom": 2.2, "centre_eV": null, "lower_mark_eV": null, "upper_mark_eV": -0.3}, "La 4f": {"electrons_per_atom": 0.2, "centre_eV": -2.27, "lower_mark_eV": -5.3, "upper_mark_eV": -0.1}, "Y 4d": {"electrons_per_atom": 2.1, "centre_eV": null, "lower_mark_eV": null, "upper_mark_eV": -0.3}, "S 3p": {"electrons_per_atom": 4.6, "centre_eV": -5.24, "lower_mark_eV": -6.4, "upper_mark_eV": -4.4}}, "states_at_the_fermi_level_per_eV_per_atom": 0.48, "mean_states_per_eV_per_atom_in_ranges_from_the_fermi_level": {"−1.5 to 0 eV": 0.3, "−0.3 to 0 eV": 0.44, "0 to 0.3 eV": 0.5, "0 to 1.5 eV": 0.68}, "shares_at_the_fermi_level_percent": {"Y 4d": 49, "La 5d": 28, "La 4f": 8, "S 3p": 7, "the rest": 8}, "states_at_the_fermi_level_per_eV_per_atom_of_its_element": {"La 5d": 0.81, "La 4f": 0.23, "Y 4d": 0.7, "S 3p": 0.07}}, "structure": {"cell": {"a": 3.961, "c": 9.943}, "sites": [["La", "1a", 0, 0, 0], ["Y", "2d", "1/3", "2/3", 0.3375], ["S", "1b", 0, 0, 0.5], ["S", "2d", "1/3", "2/3", 0.8146]], "relaxed_in": "r²SCAN", "starting_structure": "a calculated one from the Open Quantum Materials Database"}, "ground_state": {"method": "r²SCAN", "program": "our DFT code", "energy_above_hull_meV_per_atom": 0, "magnetic_order": "none"}, "notes_on_the_results": {"notes": ["Part of La 5d lies far down, among the s bands, which pull its lower mark down to −10.0 eV, and can pull its centre too, which comes out at −3.35 eV, so neither is given as a value.", "Part of Y 4d lies far down, among the s bands, which pull its lower mark down to −11.4 eV, and can pull its centre too, which comes out at −4.19 eV, so neither is given as a value.", "Within 1.5 eV of the Fermi level the density of states, per eV and atom and averaged over about 0.1 eV, is highest (1.29) at the upper end of that range. Within 1.5 eV of the Fermi level it is lowest (0.16) at the lower end of that range."]}, "run_times": {"this_property": ["Our DFT code, r²SCAN single point with density of states (6 atoms, 400 k-points, 2,527-point k-mesh for the density of states): 10 s on 16 vCPUs (Intel Xeon)."]}}